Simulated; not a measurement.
{"step": "CH3C(CH2)CH2* + O* → tmm* + OH*", "abbreviations": {"tmm": "trimethylenemethane, C4H6"}, "face": "Mo(111)", "about": "Part of a network of reactions for the thermal atomic layer deposition of Mo on itself. The slab was cut from the crystal at rev-vdW-DF2's lattice (a = 3.149 Å), and is 9.7 Å thick, with its lowest 50% of atoms held. In rev-vdW-DF2 its surface energy is 8% above that of the lowest face that was tried, (110). In rev-vdW-DF2's tests of this slab with Cl, CO and an adatom, a finer k-mesh than the energies' moved an energy of adsorption by up to 0.03 eV (1.5%), a wider cell (where the site was the same) by 0.010 eV (0.6%), and more held layers by 0.06 eV (3.7%), where the percentages are of those energies' mean size.", "method": "Plane-wave PAW DFT in our DFT code. rev-vdW-DF2 made the structures and vibrations, from starts that learned potentials proposed, and r²SCAN+rVV10, optB88-vdW and RPBE are single points on those structures. optB88-vdW is close kin to rev-vdW-DF2, so their agreement shows little, and RPBE has no dispersion, so it binds large fragments too weakly. A star marks what is adsorbed. Each fragment is alone in its cell on a clean face, where a film that grows is crowded and rough. Energies are electronic, with no zero-point energy unless they say so. The slab is Mo84, with its lowest 42 atoms held, in a cell of 1.20 nm² by 27.5 Å, with a dipole correction. Its k-mesh is 2×2 shifted for structures and 3×3 shifted for energies, which are extrapolated from a Gaussian smearing of 0.2 eV. Each energy had a search for lower electronic states. rev-vdW-DF2's also tested for a magnet, and the other methods have spin only where it found one. Wavenumbers are with the slab held still, so by the reduced mass the stretch of a bond to one of its atoms is too low, by up to about half where that atom is much the lighter. Reactants and products are each at their lowest found, and apart, from runs that aren't among those timed here. Atoms count as bonded within 1.22 times the sum of their covalent radii plus 0.1 Å, and hollows of different stacking aren't told apart.", "search": "The learned potential PET-MAD began 18 scans and 40 guesses with the bonds half made, and refined the lowest, which it also tried at 24 other places. Another learned potential climbed from 32 copies of the lowest tops. DFT tried 4 of the lowest paths, and a lower one may exist. Moves between sites and conformers are taken to be faster than the step. One calculator jumped between all these structures, which is the likely cause of any warning on its trajectory's energy.", "known_errors": ["Against 15 barriers of small molecules on Ru, Rh, Ir and NiAl, derived from measurements (three are those of functionals that match molecular beams, one of them RPBE), the mean absolute error was 0.41 eV (46% of the mean size) in rev-vdW-DF2, 0.50 (55%) in r²SCAN+rVV10, 0.35 (39%) in optB88-vdW and 0.16 (18%) in RPBE. On average rev-vdW-DF2 put the 7 from the gas 0.56 eV (77%) too low, the 5 splittings on the surface 0.29 eV (31%) too low and the 3 recombinations 0.28 eV (22%) too high. In rev-vdW-DF2, 29 differences between them of over 0.2 eV (0.87 on average) were 58% off, and 86% had the right sign. So rev-vdW-DF2 missed our pass mark (0.2 eV and 25%, with differences under 50% off and 85% right in sign). RPBE met it. Trends between faces are barely tested. No measured case had a halogen, a precursor or a large ligand, or was on Mo or a silicide.", "A random 162 steps were searched again on PET-MAD alone, about three times as hard and from another seed. In rev-vdW-DF2 its top was over 0.1 eV lower (about 14% of a typical barrier) in 24, and that much higher in 11. Only 10 of the lower ones were converged saddles that lead to the products, and those were at most 0.5 eV lower.", "As a test of the program alone, VASP made r²SCAN+rVV10 single points on the same structures for 1099 steps of smaller fragments without spin. Its barriers differed from our DFT code's by a mean 0.004 eV (0.6% of their mean size), and by at most 0.03."], "outcome": "The top is a saddle that was converged on DFT's forces, with a negative curvature along its mode. DFT relaxations from its two sides gave the structures before and after it. Those could stop at 0.05 eV/Å, so either may be a shelf and no true minimum.", "top_above_the_reactants_eV": {"rev-vdW-DF2": 0.8, "r²SCAN+rVV10": 0.79, "optB88-vdW": 0.86, "RPBE": 0.69, "range": "0.17 eV, 22% of their mean size (0.07 eV without RPBE)"}, "reaction_energy_eV": {"rev-vdW-DF2": 0.19, "r²SCAN+rVV10": 0.14, "optB88-vdW": 0.17, "RPBE": 0.01, "range": "0.18 eV, 141% of their mean size (0.05 eV without RPBE)", "signs": "too near zero to tell"}, "rates": {"about": "By transition-state theory, at kT/h over the highest in free energy of the top and the two sides, with no tunnelling, diffusion or count of equivalent paths. Where two fragments meet, a constant is per site, and is to be multiplied by both coverages. The adsorbate's atoms vibrate harmonically on a rigid slab, with imaginary modes and those under 50 cm⁻¹ raised to that, which understates the entropy of what is loosely bound.", "°C": [200, 300, 400], "forward": {"rev-vdW-DF2_zero_point_change_to_the_top_eV": -0.13, "rev-vdW-DF2_prefactor_over_the_top_at_300_°C_per_s": "2.4e+12", "log10_rate_constant_per_s": {"rev-vdW-DF2": [5.2, 6.5, 7.4], "r²SCAN+rVV10": [5.4, 6.6, 7.5], "optB88-vdW": [4.6, 6.0, 7.0], "RPBE": [6.5, 7.5, 8.3], "range": [1.9, 1.5, 1.3], "range_without_RPBE": [0.8, 0.6, 0.5]}}, "backward": {"rev-vdW-DF2_zero_point_change_to_the_top_eV": -0.11, "rev-vdW-DF2_prefactor_over_the_top_at_300_°C_per_s": "2.2e+12", "log10_rate_constant_per_s": {"rev-vdW-DF2": [7.0, 8.0, 8.6], "r²SCAN+rVV10": [6.6, 7.6, 8.3], "optB88-vdW": [6.2, 7.3, 8.0], "RPBE": [6.3, 7.4, 8.1], "range": [0.8, 0.7, 0.6], "range_without_RPBE": [0.8, 0.7, 0.6]}}}, "in_rev-vdW-DF2": {"apart": {"CH3C(CH2)CH2*": "C to 2 Mo (×2); C to 1 Mo", "O*": "O to 4 Mo", "tmm*": "C to 1 Mo (×3); C to 2 Mo", "OH*": "O to 2 Mo"}, "along_the_path": {"before": {"eV_against_the_top_on_the_structures_mesh": -0.65, "parting_C8–H10_Å": 1.14, "forming_H10–O12_Å": 2.32, "bonded": "C to 2 Mo (×2); H to 1 Mo (×2); C to 1 Mo (×2); O to 2 Mo"}, "top": {"eV_against_the_top_on_the_structures_mesh": 0.0, "parting_C8–H10_Å": 1.46, "forming_H10–O12_Å": 1.27, "bonded": "C to 2 Mo (×2); C to 1 Mo (×2); O to 2 Mo"}, "after": {"eV_against_the_top_on_the_structures_mesh": -0.41, "parting_C8–H10_Å": 2.27, "forming_H10–O12_Å": 0.98, "bonded": "C to 2 Mo (×2); C to 1 Mo (×2); O to 2 Mo"}}, "at_the_top": {"bonds_to_the_slab_Å": {"C1–Mo(s)": [2.44, 2.51], "C4–Mo(s)": [2.1], "C5–Mo(s)": [2.39, 2.68], "C8–Mo(s)": [2.44], "O12–Mo(s)": [2.03, 2.04]}, "own_bonds_Å": {"C1–C4": 1.47, "C4–C5": 1.45, "C4–C8": 1.47}, "bader_charge_e": -1.67, "bader_charges_e": {"C1": -0.31, "C4": -0.15, "C5": -0.27, "C8": -0.26, "O12": -1.1}, "work_function_eV": {"clean": 4.27, "with_it": 4.04}, "d_band_centre_of_the_bonded_atoms_when_clean_eV": -0.16, "largest_move_of_a_slab_atom_Å": 0.23, "wavenumbers_cm-1": "1471i 100 115 125 215 284 289 304 360 403 429 570 601 619 656 687 809 821 849 959 981 1007 1076 1178 1253 1297 1310 1343 1377 1409 2715 2856 2966 3005 3046 3048", "structure_Å": "C1 0.00 0.00 1.65; H2 0.12 -0.97 2.14; H3 -1.05 0.38 1.73; C4 0.94 1.02 2.15; C5 0.69 2.41 1.83; H6 -0.39 2.67 1.85; H7 1.32 3.14 2.34; C8 2.30 0.56 2.49; H9 2.89 1.31 3.03; H10 3.36 0.10 1.61; H11 2.30 -0.41 3.00; O12 4.50 -0.30 1.22; Mo(s) 0.15 -0.93 -0.68; Mo(s) 1.67 0.99 0.17; Mo(s) 0.97 3.39 -0.65; Mo(s) 4.31 0.53 -0.64; Mo(s) 5.14 -1.87 0.09"}}, "run_times": ["a search for a fragment's poses with the learned potential PET-MAD (95 atoms): 440 s on 16 vCPUs (AMD EPYC).", "a search for a step's saddles with the learned potential PET-MAD (96 atoms): 1,146 s on 16 vCPUs (Intel Xeon).", "rev-vdW-DF2 search for a saddle and its ends in our DFT code, with the learned potential PET-MAD choosing the steps, 2 runs (96 atoms): 1,002 to 1,123 s each on 16 vCPUs (AMD EPYC, Intel Xeon).", "rev-vdW-DF2 relaxation of a slab in our DFT code (84 atoms): 71 s on 16 vCPUs (Intel Xeon).", "rev-vdW-DF2 single point on a slab in our DFT code, with a search for lower electronic states, 3 runs (84 to 96 atoms): 73 to 595 s each on 16 vCPUs (AMD EPYC, Intel Xeon).", "r²SCAN+rVV10 single point on a slab in our DFT code, with a search for lower electronic states, 2 runs (84 to 96 atoms): 220 to 236 s each on 16 vCPUs (AMD EPYC).", "optB88-vdW single point on a slab in our DFT code, with a search for lower electronic states, 2 runs (84 to 96 atoms): 70 to 118 s each on 16 vCPUs (AMD EPYC).", "RPBE single point on a slab in our DFT code, with a search for lower electronic states, 2 runs (84 to 96 atoms): 80 to 146 s each on 16 vCPUs (AMD EPYC).", "searches for saddles and their ends with a learned potential, and not DFT (96 atoms): 17 s on one shared H100.", "rev-vdW-DF2 force constants of an adsorbate by finite differences in our DFT code, 2 runs (96 atoms): 772 to 868 s each on 16 vCPUs (AMD EPYC)."]}